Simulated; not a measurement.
{"molecule": "MoHF4", "what": "How tetrafluorohydridomolybdenum ionises, takes up an electron and breaks into ions, in the gas", "formula": "HF4Mo", "about": "Each species is calculated as one molecule in vacuum, in its lowest form found. Molecules are chosen to fill series, and some have never been made.", "series": ["The ions of MHF4, in the gas", "The ions of MoF4X, in the gas", "The ions of MoHₙF4, in the gas", "The ions of MoH₅₋ₙFₙ, in the gas", "The ions of MoHFₙ, in the gas", "Ions by the loss of H from MHF4, in the gas", "Ions by the loss of X from MoF4X, in the gas", "Ions by the loss of H from MoH₅₋ₙFₙ, in the gas", "Ions by the loss of H from MoHFₙ, in the gas", "Ions by the loss of F from MHF4, in the gas", "Ions by the loss of F from MoF4X, in the gas", "Ions by the loss of F from MoHₙF4, in the gas", "Ions by the loss of F from MoH₅₋ₙFₙ, in the gas", "Ions by the loss of F from MoHFₙ, in the gas"], "method": {"program": "PySCF 2.15.1, with density fitting. Our own code converges most of its orbitals, by direct minimisation, moves the atoms, and does some of its sums in a faster order.", "structures": "Relaxed in ωB97X-D3(BJ) and def2-TZVP (def2-SVP on C and H past 12 atoms), with core potentials beyond Kr, and with diffuse s and p functions for an anion. Differences of its forces gave the harmonic vibrations. Hirshfeld's charges and spins rest on spherical, spin-restricted Hartree–Fock atoms in their ground configurations, with fractional fillings.", "search": "A neutral's shapes, conformers and spins were searched with the learned potential OrbMol-v2, and then with DFT. Each ion was relaxed in its likely spins, first in def2-SVP, from the neutral's structure, from forms that the potential proposed and, with up to 8 atoms, from stretched and bent ones. It's the lowest form that any start reached, even if its bonds changed. Other isomers weren't searched for, and may lie lower.", "energies": "Differences of single points on those structures, with all electrons and scalar relativity (X2C), in x2c-TZVPPall with diffuse s, p and d functions (on H, x2c-TZVPall with a diffuse s). Each electronic state is the lowest found in ωB97X-D3(BJ), and the other methods start from it. Open shells are unrestricted, and so is a singlet where that was found to lower it. The main method is ωB97M-V, whose VV10 term is added after convergence, and B2GP-PLYP is a double hybrid. Each species has the spin that is lowest in ωB97M-V, unless all three other functionals put another lower. PBE0, and r²SCAN more so, tend to spread a hole or an extra electron too widely, which makes such ions too stable. An anion counts only if it holds its electron, in ωB97M-V and at its own structure, since the energy of one that doesn't depends on the basis.", "CCSD(T)": "On BHandHLYP's determinant of the same state, in x2c-QZVPPall with diffuse s to f functions (on H, x2c-TZVPPall with diffuse s and p). The empty orbitals are cut to the natural ones with fillings over about 10⁻⁴, and MP2 adds the rest. The valence is correlated, with the outer core of groups 1 to 12 and the filled d shell of groups 13 and 14. It isn't extrapolated to a complete basis.", "shared_terms": "Every method's value includes the same spin–orbit shift, from two-component X2C with Boettger's screening, in a split-valence basis, with 30% exact and 70% non-collinear Slater exchange, whose spin part is scaled where a transition metal's spin would otherwise change. In tests that scaling itself lowered a state by up to 0.14 eV (2% of an ionisation energy), and which states had it isn't recorded. The shift can also miss much of a degenerate level's lowering, which matters most in small radicals of heavy metals. Adiabatic values and thresholds are for 0 K, with the same unscaled zero-point energies. Vertical ones have none. An affinity is positive where the anion lies below the neutral.", "neutrals_whose_search_was_refined_in_PBE0-D3(BJ)_in_dft": ["MoHF4", "MoF4", "MoHF3"]}, "checks_against_measurements": ["On 24 measured vertical ionisation energies of transition metals' compounds (d⁰ and d¹⁰ halides and oxides, metallocenes and two carbonyls), ωB97M-V is off by a mean of 0.22 eV (2.3%), which passes the limit of 5% that was set beforehand, as do its trends. It had no case like this one, so this counts as unchecked.", "On 23 measured adiabatic ionisation energies of transition metals' compounds (small oxides, carbonyls, Cp compounds and three monofluorides), ωB97M-V is off by a mean of 0.22 eV (2.9%), which passes the limit of 5% that was set beforehand, as do its trends. It had no case like this one, so this counts as unchecked.", "On 36 measured adiabatic electron affinities of transition metals' compounds (mostly oxides and carbonyls, with only two halides), ωB97M-V is off by a mean of 0.20 eV (9.8%), which passes the limit of 12% that was set beforehand, as do its trends. It had no case like this one, so this counts as unchecked.", "On 14 measured vertical detachment energies (two thirds of them of metal halides' closed-shell anions), ωB97M-V is off by a mean of 0.13 eV (2.7%), but that is too few to judge. It gave no value for 1 more. Its mean signed error is -2.0%, and its largest is 0.22 eV. Its differences between related molecules are 17% off, and 5 of the 5 that are clearly not zero have the right sign. The other methods' mean errors are PBE0-D3(BJ) 11.1% on 14, r²SCAN-D4 15.0% on 14, B2GP-PLYP-D3(BJ) 5.4% on 14, CCSD(T) 1.2% on 14.", "On 16 measured thresholds of dissociative ionisation (of halomethanes, three hydrides and three carbonyls), ωB97M-V is off by a mean of 0.25 eV (2.1%), which passes the limit of 3% that was set beforehand, as do its trends. It had no case like this one, so this counts as unchecked.", "Vertical affinities and the other thresholds have no check of their own."], "check_of_the_search": "120 of these molecules, of up to 25 atoms, were drawn at random and calculated again from other starts, with twice the search. Of 63 main-group ones, 59 kept their ionisation energies and adiabatic affinity within 0.05 eV (about 0.5% of an ionisation energy), and in 1 a value changed by over 0.2 eV or only one search found the ion. Of 57 with a transition metal, 54 kept their ionisation energies and adiabatic affinity within 0.05 eV (about 0.5% of an ionisation energy), and in none a value changed by over 0.2 eV or only one search found the ion.", "check_in_a_second_code": "Psi4 1.11 repeated ωB97M-V's single points for 56 small molecules drawn at random, from its own first guess and with no search for the electronic state. Of 99 adiabatic ionisation energies and affinities, 88 agree within 0.02 eV (about 0.2% of an ionisation energy, or 1% of an affinity), and 9 differ by over 0.1 eV. In 8 of those Psi4's total energies are the higher, as they would be if it stopped in a higher state. The median difference is 0.3 meV. ", "doubts": ["Some of these results are doubtful; see the notes after them."], "ionisation": {"vertical_ionisation_energy": {"eV": {"ωB97M-V": 10.42, "PBE0-D3(BJ)": 10.31, "r²SCAN-D4": 9.87, "B2GP-PLYP-D3(BJ)": 10.12, "CCSD(T)": 10.21}, "agreement": "They agree on its sign, and span 0.55 eV (5% of ωB97M-V's).", "of_which_eV": {"spin–orbit": 0.0}}, "adiabatic_ionisation_energy": {"the_ion_is": "rearranged", "eV": {"ωB97M-V": 9.24, "PBE0-D3(BJ)": 9.31, "r²SCAN-D4": 9.58, "B2GP-PLYP-D3(BJ)": 9.36, "CCSD(T)": 9.36}, "agreement": "They agree on its sign, and span 0.34 eV (4% of ωB97M-V's).", "of_which_eV": {"zero-point": 0.04}}, "the_ion's_relaxation_from_the_neutral's_structure_in_ωB97M-V_eV": -1.21, "the_orbital_that_is_emptied_in_ωB97M-V": {"percent_on": {"Mo 4d": 68, "F 2p": 27, "beyond the free atoms' filled and partly filled shells": 5}, "rms_radius_Å": 1.3, "without_that_electron_it_is_a": "singlet"}, "notes": ["MoHF4⁺ has 1 stretched or broken Mo–H bond (2.77 Å) and 1 new F–H contact at a bonding distance (0.94 Å).", "A spectrum is unlikely to show the adiabatic value, since that form is so unlike the neutral, and a barrier may lie between them.", "In the search's def2-SVP, the lowest form with the neutral's bonds is a singlet 0.7 eV higher, which may not be a minimum."]}, "attachment": {"vertical_electron_affinity": {"eV": {"ωB97M-V": 2.16, "PBE0-D3(BJ)": 2.08, "r²SCAN-D4": 1.84, "B2GP-PLYP-D3(BJ)": 2.07, "CCSD(T)": 2.12}, "agreement": "They agree on its sign, and span 0.32 eV (15% of ωB97M-V's).", "of_which_eV": {"spin–orbit": 0.04}}, "adiabatic_electron_affinity": {"eV": {"ωB97M-V": 3.21, "PBE0-D3(BJ)": 3.07, "r²SCAN-D4": 2.88, "B2GP-PLYP-D3(BJ)": 3.14, "CCSD(T)": 3.23}, "agreement": "They agree on its sign, and span 0.35 eV (11% of ωB97M-V's).", "of_which_eV": {"zero-point": 0.07, "spin–orbit": 0.0}}, "anion's_vertical_detachment_energy": {"eV": {"ωB97M-V": 3.84, "PBE0-D3(BJ)": 3.73, "r²SCAN-D4": 3.37, "B2GP-PLYP-D3(BJ)": 3.72, "CCSD(T)": 3.81}, "agreement": "They agree on its sign, and span 0.47 eV (12% of ωB97M-V's).", "of_which_eV": {"spin–orbit": -0.03}}, "the_ion's_relaxation_from_the_neutral's_structure_in_ωB97M-V_eV": -1.03, "the_extra_electron's_orbital_in_the_relaxed_anion_in_ωB97M-V": {"percent_on": {"Mo 4d": 76, "F 2p": 20, "beyond the free atoms' filled and partly filled shells": 4}, "rms_radius_Å": 1.2, "without_that_electron_it_is_a": "doublet"}}, "breaking": {"a_threshold_is": "The least energy that an electron has to bring, for two parts at rest in their lowest forms. An ion can appear later than that, since no barrier or rate of breaking is calculated, and attachment happens only at the molecule's resonances, which aren't calculated either. A negative threshold means that the step gives out energy. To break a bond into neutrals or an ion pair, an electron usually has to excite the molecule first, which can take several eV more than the energy given. Only the breaks that are listed were calculated, and another, such as one within a ligand or the loss of H2 or HX, may need less.", "breaks": [{"parts": [{"species": "MoF4", "name": "molybdenum tetrafluoride", "spins": {"MoF4": "triplet", "MoF4⁺": "doublet", "MoF4⁻": "quartet"}, "in_ωB97M-V_eV": {"adiabatic ionisation energy": 9.56, "adiabatic electron affinity": 2.45}}, {"species": "H", "name": "hydrogen atom", "spins": {"H": "doublet", "H⁺": "singlet", "H⁻": "singlet"}, "in_ωB97M-V_eV": {"adiabatic ionisation energy": 13.45, "adiabatic electron affinity": 0.76}}], "thresholds": [{"bond dissociation energy at 0 K": "MoHF4 → MoF4 + H", "eV": {"ωB97M-V": 1.74, "PBE0-D3(BJ)": 1.66, "r²SCAN-D4": 1.93, "B2GP-PLYP-D3(BJ)": 1.7, "CCSD(T)": 1.81}, "agreement": "They agree on its sign, and span 0.27 eV (16% of ωB97M-V's).", "of_which_eV": {"zero-point": -0.25, "spin–orbit": 0.0}}, {"dissociative ionisation": "e⁻ + MoHF4 → MoF4⁺ + H + 2 e⁻", "eV": {"ωB97M-V": 11.3, "PBE0-D3(BJ)": 11.15, "r²SCAN-D4": 11.13, "B2GP-PLYP-D3(BJ)": 11.16, "CCSD(T)": 11.34}, "agreement": "They agree on its sign, and span 0.21 eV (2% of ωB97M-V's).", "of_which_eV": {"zero-point": -0.2, "spin–orbit": 0.0}, "dissociation_energy_of_MoHF4⁺_into_these_in_ωB97M-V_eV": 2.06}, {"dissociative ionisation": "e⁻ + MoHF4 → MoF4 + H⁺ + 2 e⁻", "eV": {"ωB97M-V": 15.19, "PBE0-D3(BJ)": 15.3, "r²SCAN-D4": 15.54, "B2GP-PLYP-D3(BJ)": 15.28, "CCSD(T)": 15.42}, "agreement": "They agree on its sign, and span 0.35 eV (2% of ωB97M-V's).", "of_which_eV": {"zero-point": -0.25, "spin–orbit": 0.0}, "dissociation_energy_of_MoHF4⁺_into_these_in_ωB97M-V_eV": 5.95}, {"dissociative attachment": "e⁻ + MoHF4 → MoF4⁻ + H", "eV": {"ωB97M-V": -0.71, "PBE0-D3(BJ)": -0.66, "r²SCAN-D4": -0.29, "B2GP-PLYP-D3(BJ)": -0.7, "CCSD(T)": -0.73}, "agreement": "They agree on its sign, and span 0.44 eV (62% of ωB97M-V's).", "of_which_eV": {"zero-point": -0.26, "spin–orbit": 0.0}, "dissociation_energy_of_MoHF4⁻_into_these_in_ωB97M-V_eV": 2.5}, {"dissociative attachment": "e⁻ + MoHF4 → MoF4 + H⁻", "eV": {"ωB97M-V": 0.97, "PBE0-D3(BJ)": 1.08, "r²SCAN-D4": 1.25, "B2GP-PLYP-D3(BJ)": 1.19, "CCSD(T)": 1.09}, "agreement": "They agree on its sign, and span 0.28 eV (29% of ωB97M-V's).", "of_which_eV": {"zero-point": -0.25, "spin–orbit": 0.0}, "dissociation_energy_of_MoHF4⁻_into_these_in_ωB97M-V_eV": 4.19}, {"ion pair": "e⁻ + MoHF4 → MoF4⁺ + H⁻ + e⁻", "eV": {"ωB97M-V": 10.54, "PBE0-D3(BJ)": 10.56, "r²SCAN-D4": 10.45, "B2GP-PLYP-D3(BJ)": 10.65, "CCSD(T)": 10.62}, "agreement": "They agree on its sign, and span 0.20 eV (2% of ωB97M-V's).", "of_which_eV": {"zero-point": -0.2, "spin–orbit": 0.0}}]}, {"parts": [{"species": "MoHF3", "name": "trifluorohydridomolybdenum", "spins": {"MoHF3": "triplet", "MoHF3⁺": "doublet", "MoHF3⁻": "quartet"}, "in_ωB97M-V_eV": {"adiabatic ionisation energy": 9.56, "adiabatic electron affinity": 1.49}}, {"species": "F", "name": "fluorine atom", "spins": {"F": "doublet", "F⁺": "triplet", "F⁻": "singlet"}, "in_ωB97M-V_eV": {"adiabatic ionisation energy": 17.43, "adiabatic electron affinity": 3.34}}], "thresholds": [{"bond dissociation energy at 0 K": "MoHF4 → MoHF3 + F", "eV": {"ωB97M-V": 3.79, "PBE0-D3(BJ)": 3.74, "r²SCAN-D4": 4.11, "B2GP-PLYP-D3(BJ)": 3.83, "CCSD(T)": 3.84}, "agreement": "They agree on its sign, and span 0.37 eV (10% of ωB97M-V's).", "of_which_eV": {"zero-point": -0.1, "spin–orbit": 0.0}}, {"dissociative ionisation": "e⁻ + MoHF4 → MoHF3⁺ + F + 2 e⁻", "eV": {"ωB97M-V": 13.35, "PBE0-D3(BJ)": 13.27, "r²SCAN-D4": 13.44, "B2GP-PLYP-D3(BJ)": 13.33, "CCSD(T)": 13.38}, "agreement": "They agree on its sign, and span 0.17 eV (1% of ωB97M-V's).", "of_which_eV": {"zero-point": -0.08, "spin–orbit": 0.0}, "dissociation_energy_of_MoHF4⁺_into_these_in_ωB97M-V_eV": 4.11}, {"dissociative ionisation": "e⁻ + MoHF4 → MoHF3 + F⁺ + 2 e⁻", "eV": {"ωB97M-V": 21.22, "PBE0-D3(BJ)": 21.18, "r²SCAN-D4": 21.63, "B2GP-PLYP-D3(BJ)": 21.2, "CCSD(T)": 21.16}, "agreement": "They agree on its sign, and span 0.47 eV (2% of ωB97M-V's).", "of_which_eV": {"zero-point": -0.1, "spin–orbit": 0.0}, "dissociation_energy_of_MoHF4⁺_into_these_in_ωB97M-V_eV": 11.98}, {"dissociative attachment": "e⁻ + MoHF4 → MoHF3⁻ + F", "eV": {"ωB97M-V": 2.3, "PBE0-D3(BJ)": 2.34, "r²SCAN-D4": 2.8, "B2GP-PLYP-D3(BJ)": 2.4, "CCSD(T)": 2.33}, "agreement": "They agree on its sign, and span 0.50 eV (22% of ωB97M-V's).", "of_which_eV": {"zero-point": -0.17, "spin–orbit": 0.0}, "dissociation_energy_of_MoHF4⁻_into_these_in_ωB97M-V_eV": 5.51}, {"dissociative attachment": "e⁻ + MoHF4 → MoHF3 + F⁻", "eV": {"ωB97M-V": 0.45, "PBE0-D3(BJ)": 0.52, "r²SCAN-D4": 0.82, "B2GP-PLYP-D3(BJ)": 0.48, "CCSD(T)": 0.49}, "agreement": "They agree on its sign, and span 0.37 eV (82% of ωB97M-V's).", "of_which_eV": {"zero-point": -0.1, "spin–orbit": 0.0}, "dissociation_energy_of_MoHF4⁻_into_these_in_ωB97M-V_eV": 3.67}, {"ion pair": "e⁻ + MoHF4 → MoHF3⁺ + F⁻ + e⁻", "eV": {"ωB97M-V": 10.02, "PBE0-D3(BJ)": 10.05, "r²SCAN-D4": 10.15, "B2GP-PLYP-D3(BJ)": 9.97, "CCSD(T)": 10.03}, "agreement": "They agree on its sign, and span 0.18 eV (2% of ωB97M-V's).", "of_which_eV": {"zero-point": -0.08, "spin–orbit": 0.0}}]}], "notes": ["In ωB97M-V the lowest dissociative ionisation here is e⁻ + MoHF4 → MoF4⁺ + H + 2 e⁻, at 11.30 eV. It's the lowest in the other methods too.", "In ωB97M-V the lowest dissociative attachment here is e⁻ + MoHF4 → MoF4⁻ + H, at -0.71 eV. It's the lowest in the other methods too."]}, "structures": [{"species": "MoHF4", "spin": "doublet", "⟨S²⟩_in_ωB97M-V": 0.75, "in_ωB97X-D3(BJ)": {"parts": [{"part": "Mo", "count": 1, "Hirshfeld_charge_e": 0.96, "Hirshfeld_spin": 0.81}, {"part": "H", "count": 1, "distances_Å": {"Mo–H": 1.65}, "Hirshfeld_charge_e": -0.05, "Hirshfeld_spin": 0.0}, {"part": "F", "count": 2, "distances_Å": {"Mo–F": 1.873}, "Hirshfeld_charge_e": -0.27, "Hirshfeld_spin": 0.1}, {"part": "F", "count": 2, "distances_Å": {"Mo–F": 1.798}, "Hirshfeld_charge_e": -0.18, "Hirshfeld_spin": 0.0}], "angles_degrees": {"F–Mo–F": [90, 91, 137, 177], "F–Mo–H": [88, 89, 111]}, "zero_point_energy_eV": 0.454, "harmonic_wavenumbers_cm⁻¹": "132 147 235 244 263 641 654 663 692 753 781 2119", "atoms_Å": "Mo 0.000 0.000 0.000; H -0.866 -0.495 -1.314; F -0.717 -1.441 0.958; F 1.626 -0.766 0.034; F 0.665 1.413 -1.035; F -0.940 1.157 1.005"}}, {"species": "MoHF4⁺", "spin": "singlet", "⟨S²⟩_in_ωB97M-V": 0.98, "spins_relaxed": ["singlet", "triplet"], "starts_relaxed": {"by the learned potential": 25, "by DFT": 10}, "in_ωB97X-D3(BJ)": {"parts": [{"part": "Mo", "count": 1, "Hirshfeld_charge_e": 1.18, "Hirshfeld_spin": 0.0}, {"part": "H", "count": 1, "distances_Å": {"Mo–H": 2.77}, "Hirshfeld_charge_e": 0.33, "Hirshfeld_spin": 0.0}, {"part": "F", "count": 1, "distances_Å": {"Mo–F": 2.117}, "Hirshfeld_charge_e": -0.02, "Hirshfeld_spin": 0.0}, {"part": "F", "count": 1, "distances_Å": {"Mo–F": 1.817}, "Hirshfeld_charge_e": -0.19, "Hirshfeld_spin": 0.0}, {"part": "F", "count": 1, "distances_Å": {"Mo–F": 1.796}, "Hirshfeld_charge_e": -0.15, "Hirshfeld_spin": 0.09}, {"part": "F", "count": 1, "distances_Å": {"Mo–F": 1.796}, "Hirshfeld_charge_e": -0.15, "Hirshfeld_spin": -0.09}], "angles_degrees": {"F–Mo–F": [85, 100, 101, 118, 121], "F–Mo–H": [16, 69, 107, 108]}, "zero_point_energy_eV": 0.491, "harmonic_wavenumbers_cm⁻¹": "26 89 108 139 172 294 384 624 753 766 774 3798", "atoms_Å": "Mo 0.000 0.000 0.000; H -1.878 -1.893 -0.748; F -1.809 -1.047 -0.334; F 0.790 -1.436 -0.785; F -0.279 1.468 -0.997; F -0.014 0.079 1.795"}}, {"species": "MoHF4⁻", "spin": "triplet", "⟨S²⟩_in_ωB97M-V": 2.01, "spins_relaxed": ["singlet", "triplet"], "electronic_energies_of_other_low_spins_over_this_one_eV": {"singlet": {"ωB97M-V": 0.39, "PBE0-D3(BJ)": 0.41, "r²SCAN-D4": 0.43, "B2GP-PLYP-D3(BJ)": 0.42, "note": "This is a mixture of spins (⟨S²⟩ is 1.00 in ωB97M-V), so the pure singlet's gap may differ much. It's probably about twice as large."}}, "starts_relaxed": {"by the learned potential": 42, "by DFT": 17}, "in_ωB97X-D3(BJ)": {"parts": [{"part": "Mo", "count": 1, "Hirshfeld_charge_e": 0.61, "Hirshfeld_spin": 1.7}, {"part": "H", "count": 1, "distances_Å": {"Mo–H": 1.66}, "Hirshfeld_charge_e": -0.14, "Hirshfeld_spin": 0.02}, {"part": "F", "count": 4, "distances_Å": {"Mo–F": 1.927}, "Hirshfeld_charge_e": -0.37, "Hirshfeld_spin": 0.07}], "angles_degrees": {"F–Mo–F": [89, 169], "F–Mo–H": [95, 96]}, "zero_point_energy_eV": 0.389, "harmonic_wavenumbers_cm⁻¹": "126 178 181 228 265 494 496 525 582 582 614 2001", "atoms_Å": "Mo 0.000 0.000 0.000; H -0.478 -0.738 -1.408; F -0.629 -1.401 1.165; F 1.759 -0.788 0.033; F 0.736 1.565 -0.850; F -1.653 0.951 0.281"}}], "notes_on_the_results": {"doubts": ["CCSD(T) is unsure, since its triples move it by 0.65 eV for the vertical ionisation energy.", "In ωB97M-V, MoHF4⁺ is a mixture of spins (⟨S²⟩ is 0.98, against 0.00 for a pure singlet), and no energy is corrected for that.", "The run of MoHF4⁺ with spin–orbit coupling didn't converge in its own spin, so its values lack that shift."]}, "run_times": ["ωB97X-D3(BJ) relaxations of a neutral species, with its vibrations, and its single points in four functionals and with spin–orbit coupling, and its ions at that structure, its Hartree–Fock orbitals and its dipole in small fields, in PySCF, 5 runs (1 to 6 atoms): 6 to 921 s each on 4 vCPUs (AMD EPYC).", "CCSD(T) in a quadruple-zeta basis, in PySCF, 18 runs (5 to 6 atoms): 197 to 1,416 s each on 16 vCPUs (AMD EPYC, Intel Xeon).", "search over the ions' shapes, conformers and spins, with the learned potential OrbMol-v2, 3 runs (5 to 6 atoms): 22 to 37 s each on 4 vCPUs (AMD EPYC).", "ωB97X-D3(BJ) relaxations of a cation, with its vibrations, and its single points in four functionals and with spin–orbit coupling, in PySCF, 5 runs (1 to 6 atoms): 4 to 658 s each on 4 vCPUs (AMD EPYC, Intel Xeon).", "ωB97X-D3(BJ) relaxations of an anion, with its vibrations, and its single points in four functionals and with spin–orbit coupling, in PySCF, 5 runs (1 to 6 atoms): 4 to 1,298 s each on 4 vCPUs (AMD EPYC, Intel Xeon).", "CCSD(T) in a quadruple-zeta basis, in PySCF, 6 runs (1 atoms): 4 to 8 s each on 4 vCPUs (AMD EPYC)."]}